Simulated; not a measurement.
{"fragment": "HCN", "formula": "CHN", "covered_by": "Si*, 21 in the cell, or 16.9 a nm²", "face": "tetragonal MoSi₂(112)", "about": "Part of a network of reactions for the thermal atomic layer deposition of MoSi2 on itself. The slab was cut from the crystal at rev-vdW-DF2's lattice (a = 3.215, c = 7.867 Å), and is 8.3 Å thick, with its lowest 57% of atoms held and Si outermost. In rev-vdW-DF2 it had the lowest surface energy of 19 endings of 9 low-index faces that aren't polar, each in its smallest cell, at chemical potentials midway between those of the film's equilibria with its two neighbouring solids. In rev-vdW-DF2's tests of this slab with Cl, CO and an adatom, a finer k-mesh than the energies' moved an energy of adsorption by up to 0.02 eV (1.8%), a wider cell (where the site was the same) by 0.03 eV (2.3%), and more held layers by 0.09 eV (7.4%), where the percentages are of those energies' mean size. Its outer atoms shift off their symmetric places, in patterns that lie within 0.02 eV a cell of one another. The film is taken to be this form of the crystal, though it may grow in another, or be amorphous.", "method": "Plane-wave PAW DFT in our DFT code. rev-vdW-DF2 made the structures and vibrations, from starts that learned potentials proposed, and r²SCAN+rVV10, optB88-vdW and RPBE are single points on those structures. optB88-vdW is close kin to rev-vdW-DF2, so their agreement shows little. RPBE has no dispersion, so it binds large fragments too weakly, to the slab and to each other. A star marks what is adsorbed. Energies are electronic, with no zero-point energy unless they say so. PET-MAD ran with D3 dispersion. The slab is Mo24Si60, with its lowest 48 atoms held, in a cell of 1.24 nm² by 27.5 Å, with a dipole correction. Its k-mesh is 2×2 shifted for structures and 3×3 for energies, which are extrapolated from a Gaussian smearing of 0.2 eV. Each energy had a search for lower electronic states. rev-vdW-DF2's also tested for a magnet, and the other methods have spin only where it found one. In a bond or a structure the slab's atoms are marked (s) and the layer's (l), and z is from the slab's highest atom under the layer alone. Atoms count as bonded within 1.22 times the sum of their covalent radii plus 0.1 Å, and hollows of different stacking aren't told apart. Wavenumbers are with the slab held still, so by the reduced mass the stretch of a bond to one of its atoms is too low, by up to about half where that atom is much the lighter. The layer is held still too, so the stretch of a heavy atom's bond to one of its light atoms can be several times too low. The layer serves as the surface. Its atoms stay near their places in the lowest arrangement found in which all touch the slab, and none of the slab's moves by over about 1.8 Å. Each energy is taken against that layer alone. Whatever the equation names is added to the whole layer. Whether such a layer would form, or last at a process's temperature, isn't tested here.", "the_layer_alone_in_rev-vdW-DF2": {"copies_by_their_bonds": {"Si to 1 Si": 10, "Si to 1 Mo and 2 Si": 5, "Si to 1 Mo and 3 Si": 2, "no bond to the slab": 2, "Si to 1 Mo and 1 Si": 1, "Si to 1 Mo and 4 Si": 1}, "contacts_of_bonding_length_between_copies": {"Si–Si": 33}, "it_rebuilds_the_face": "It moves atoms of the slab by up to about 1.6 Å."}, "known_errors": ["Against 9 binding energies of H, O and small molecules on Ru, Rh and Ir, derived from measurements, the mean absolute error was 0.33 eV (29% of the mean size) in rev-vdW-DF2, 0.49 (43%) in r²SCAN+rVV10, 0.33 (29%) in optB88-vdW and 0.29 (25%) in RPBE. In rev-vdW-DF2, all of them were too strong. RPBE's error is mostly that of NH₃ and two alkanes, which it binds too weakly or not at all. In rev-vdW-DF2, 7 differences between them of over 0.2 eV (0.61 on average) were 25% off, and 100% had the right sign. So rev-vdW-DF2 missed our pass mark (0.2 eV and 25%, with differences under 50% off and 85% right in sign). Trends between faces are barely tested. No measured case had a halogen, a precursor or a large ligand, or was on Mo or a compound.", "That check is of clean faces. Among spectators only two values were checked, water's binding among O on Ru and CO's barrier to burning among O on Rh (with 0.44 of a layer, against the measured 0.5), and the mean absolute error was 0.18 eV (20% of the mean size) in rev-vdW-DF2, 0.33 (37%) in r²SCAN+rVV10, 0.18 (21%) in optB88-vdW and 0.27 (30%) in RPBE. These are too few for a pass.", "A lower arrangement may exist. A fragment that is no step's reactant has seldom had such a start.", "Of 161 random states and tops on covered faces, a search twice as long from another seed found one lower by over 0.1 eV for 29 (18%), by 1.12 eV at most, and only a higher one for 25. It found one for 1 of the 2 that had none.", "In 14 random cases with no spin in the narrower cells, VASP's r²SCAN+rVV10 gave the saddles' heights over their two ends within 0.008 eV of this program's on average (1.0% of their mean size), and 0.04 eV at worst."], "search": "The learned potential PET-MAD relaxed 40 starts, and then 16 changes to the lowest. Another learned potential relaxed the lowest again, with more starts. DFT relaxed 3 of the proposed structures.", "reaction": "HCN(g) → HCN*", "its_energy_eV": {"covered": {"rev-vdW-DF2": -1.8, "r²SCAN+rVV10": -2.03, "optB88-vdW": -1.85, "RPBE": -1.27, "range": "0.76 eV, 44% of their mean size (0.23 eV without RPBE)", "signs": "agree"}, "clean": {"rev-vdW-DF2": -1.66, "r²SCAN+rVV10": -1.81, "optB88-vdW": -1.6, "RPBE": -0.89}}, "rise_from_the_clean_face_eV": {"rev-vdW-DF2": -0.14, "r²SCAN+rVV10": -0.22, "optB88-vdW": -0.25, "RPBE": -0.38, "range": "0.24 eV, 97% of their mean size (0.11 eV without RPBE)", "signs": "agree"}, "in_rev-vdW-DF2": {"bonded": "C to 1 Si; N to 1 Si", "bonded_on_the_clean_face": "C to 1 Mo and 1 Si; N to 1 Mo and 2 Si", "bonds_to_the_slab_Å": {"C1–Si(l)": [1.95], "N3–Si(l)": [1.76]}, "own_bonds_Å": {"C1–H2": 1.11, "C1–N3": 1.28}, "bader_charge_e": -1.37, "bader_charges_e": {"C1": 0.1, "H2": 0.05, "N3": -1.52}, "work_function_eV": {"the_layer_alone": 4.61, "with_it": 4.53}, "structure_Å": "C1 0.00 0.00 3.43; H2 -0.41 0.28 4.42; N3 1.07 -0.69 3.38; Si(l) -0.95 0.52 1.81; Si(l) 1.91 -1.22 1.92"}, "doubts": ["Some of these results are doubtful; see the notes after them."], "notes_on_the_results": {"doubts": ["HCN* moves distant atoms of the slab or the layer by up to 1.17 Å, so its energy may include a change of the face itself.", "HCN* on the clean face moves distant atoms of the slab by up to 0.58 Å, so its energy may include a change of the face itself."]}, "run_times": ["a search for a fragment's layers with the learned potential PET-MAD (113 atoms): 2,237 s on 16 vCPUs (AMD EPYC).", "anneals by molecular dynamics, and relaxations with a learned potential, and not DFT (105 atoms): 147 s on one shared H100.", "relaxations with a learned potential, and not DFT, 2 runs (105 to 108 atoms): 1 to 26 s each on one shared H100.", "rev-vdW-DF2 relaxation of a slab in our DFT code, 8 runs (105 to 108 atoms): 83 to 514 s each on 16 vCPUs (AMD EPYC, Intel Xeon).", "rev-vdW-DF2 single point on a slab in our DFT code, with a search for lower electronic states, 6 runs (105 to 108 atoms): 18 to 253 s each on 16 vCPUs (AMD EPYC, Intel Xeon).", "a search for a fragment's poses with the learned potential PET-MAD (108 atoms): 221 s on 16 vCPUs (AMD EPYC).", "r²SCAN+rVV10 single point on a slab in our DFT code, with a search for lower electronic states, 3 runs (105 to 108 atoms): 274 to 304 s each on 16 vCPUs (Intel Xeon).", "optB88-vdW single point on a slab in our DFT code, with a search for lower electronic states, 3 runs (105 to 108 atoms): 37 to 52 s each on 16 vCPUs (AMD EPYC).", "RPBE single point on a slab in our DFT code, with a search for lower electronic states, 3 runs (105 to 108 atoms): 39 to 52 s each on 16 vCPUs (AMD EPYC, Intel Xeon).", "rev-vdW-DF2 force constants of an adsorbate by finite differences in our DFT code (108 atoms): 292 s on 16 vCPUs (AMD EPYC)."]}